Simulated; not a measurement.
{"formula": "Ca4GeS5", "space_group": "I4", "property": "large polarons", "method": {"name": "r²SCAN, by Fröhlich's model and Feynman's solution of it, from the band masses, the Born charges and the vibrations at Γ", "program": "dft", "known_error": "In our tests on six simple semiconductors and halides, the electrons' coupling lay within 20% of the value that follows from measurements in five (listed by Devreese, arXiv:cond-mat/0004497) and was half of it in CuCl (whose measured phonon we took from memory), and holes, edges of d or f bands and compounds of Pb, Bi or Po weren't tested."}, "notes": ["Masses are in electron masses, at the polar phonons' energy from each band edge, and α is the Fröhlich coupling. The model leaves out short-range forces, which can trap a carrier whatever its α.", "Here k is in the reciprocal vectors of the cell that is given.", "The remaining notes are on the crystal's structure and ground state.", "The gap in r²SCAN is typically 20 to 30% too narrow, by our tests."], "caution": "Some of these results are doubtful; see the notes after them.", "structure": {"cell": {"a": 8.962, "c": 5.683}, "sites": [["Ca", "8c", 0.1016, 0.3004, 0], ["Ge", "2a", 0, 0, 0.4717], ["S", "2a", 0, 0, 0.0505], ["S", "8c", 0.0996, 0.2984, 0.4984]], "relaxed_in": "r²SCAN", "starting_structure": "a calculated one from the Alexandria database"}, "values": {"electron_frohlich_coupling": null, "electron_polaron_binding_meV": null, "electron_polaron_mass_m_e": null, "hole_frohlich_coupling": 4.13, "hole_polaron_binding_meV": 119, "hole_polaron_mass_m_e": null, "mean_longitudinal_polar_phonon_meV": 27}, "ground_state": {"method": "r²SCAN", "program": "dft", "energy_above_hull_meV_per_atom": 54, "magnetic_order": "none"}, "notes_on_the_results": {"notes": ["ε∞ is 5.67 and ε₀ is 41.6, and 1/ε∞ − 1/ε₀, as a mean over directions, is 0.148. The longitudinal polar modes that screen most lie between 11 and 42 meV. One mean stands for them only roughly.", "Electrons, at the zone-boundary point k = (1, 0, 0): the conductivity mass is 0.45, and α uses ⟨√m⟩² = 0.50. Summed over the polar modes, α is 2.41, and with a mean phonon of 27 meV the length √(ħ/2mω) is 16.8 Å. The polaron is bound by 67.9 meV, and its mass is 0.80. With the band's anisotropy, the coupling is taken to add to the polaron's mass as α = 2.77 would in a round band. By direction and band, the masses run from about 0.34 to 1.3 or more, so one mass stands for them only roughly. None of these numbers for the electrons counts as a value, since in r²SCAN another valley at the zone-boundary point k = (0.5, 0.5, 0), or a flat stretch of the band, lies within 0.05 eV of their edge, and the model leaves that out.", "Holes, at the zone-boundary point k = (0.5, 0.5, 0.5): the conductivity mass is 0.81, and α uses ⟨√m⟩² = 1.3. Summed over the polar modes, α is 4.13, and with a mean phonon of 27 meV the length √(ħ/2mω) is 10.2 Å. The polaron is bound by 119 meV, and its mass is 7.1. With the band's anisotropy, the coupling is taken to add to the polaron's mass as α = 6.36 would in a round band. By direction and band, the masses run from about 0.31 to 4.9 or more, so one mass stands for them only roughly. The polaron's mass counts as no value, since at so strong a coupling it rises steeply with any error in α, and the carrier may trap itself."]}, "run_times": {"this_property": ["r²SCAN DFPT Γ-point phonons, permittivity and Born charges with their ground state (10 atoms, 81 k-points, 324-point k-mesh for the density and further k-points of its own for the field's response): 57 s on 16 vCPUs (Intel Xeon).", "r²SCAN DFPT Γ-point phonons with their ground state (10 atoms, 256 k-points): 59 s on 16 vCPUs (AMD EPYC).", "r²SCAN single point with band energies, 5 runs (10 atoms, 45 k-points): from 8 s (bands at 6 k-points) to 24 s (bands at 49 k-points) on 4 vCPUs (Intel Xeon), summing to 65 s.", "r²SCAN single point with band energies (10 atoms, 45 k-points, bands at 98 k-points): 9 s on 16 vCPUs (AMD EPYC).", "Together these used 38 vCPU-minutes."]}}